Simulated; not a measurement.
{"formula": "LaAg6In6", "space_group": "Immm", "property": "plasma frequency and Fermi velocity", "method": {"name": "r²SCAN", "program": "The DFT code and BoltzTraP2 26.3.1", "known_error": "In our tests on 28 metals, its plasma frequencies missed the measured ones by 13% in the median and were mostly too high, most of all in the magnets Fe and FeSn, at 1.7 and 2.6 times the measured."}, "notes": ["BoltzTraP2 interpolated the bands from 863 irreducible k-points. The sums over the Fermi surface are at 300 K, without spin–orbit coupling. The plasma frequency is Drude's, unscreened. All electrons are taken to have one mean free path λ, which isn't calculated. Correlations that make electrons heavier are left out."], "structure": {"cell": {"a": 5.801, "b": 9.691, "c": 9.841}, "sites": [["La", "2a", 0, 0, 0], ["Ag", "4h", 0, 0.2696, 0.5], ["Ag", "8k", 0.25, 0.25, 0.25], ["In", "4g", 0, 0.3463, 0], ["In", "4i", 0, 0, 0.3469], ["In", "4j", 0.5, 0, 0.1929]], "relaxed_in": "r²SCAN", "starting_structure": "a calculated one from the Alexandria database"}, "values": {"plasma_frequency_eV": 4.81, "rms_fermi_velocity_1e5_m_per_s": 8.28, "resistivity_times_mean_free_path_1e-16_ohm_m2": 18.4, "lowest_plasma_frequency_eV": 4.49, "highest_plasma_frequency_eV": 5.34, "resistivity_times_mean_free_path_along_best_axis_1e-16_ohm_m2": 15.0, "resistivity_times_mean_free_path_along_worst_axis_1e-16_ohm_m2": 21.2}, "ground_state": {"method": "r²SCAN", "program": "dft", "energy_above_hull_meV_per_atom": 0, "magnetic_order": "none"}, "notes_on_the_results": {"notes": ["The plasma frequency is 5.34 eV along a, 4.57 along c and 4.49 along b, with a root mean square of 4.81. On their own k-mesh, these sums have 0.28 states per eV and atom at the Fermi level.", "The resistivity times λ is 15.0 × 10⁻¹⁶ Ω m² along a, 20.1 along c and 21.2 along b, with a harmonic mean of 18.4."]}, "run_times": {"this_property": ["r²SCAN single point with band energies, 7 runs (13 atoms, 160 k-points): from 13 s (bands at 51 k-points) to 41 s (bands at 863 k-points) on 16 vCPUs (AMD EPYC), summing to 3.3 min.", "BoltzTraP2, band interpolation and Boltzmann transport, 4 runs (13 atoms): from 5 s (5 bands, 51 irreducible k-points) to 13 s (6 bands, 863 irreducible k-points) on 4 vCPUs (AMD EPYC), summing to 36 s.", "Together these used 56 vCPU-minutes."]}}